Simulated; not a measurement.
{"property": "migration barrier, by several methods", "host": "InGaZnO4", "host_structure": "ordered crystalline", "defect": "interstitial N", "charge": 3, "unpaired_electrons": 0, "definition": "The highest point of the lowest path that was found on which the guest can travel without end in at least one direction, counted from the defect's lowest form (a form is a relaxed local minimum), at a fixed charge and spin. As for diffusion in equilibrium, the path needn't pass through that form, though a guest that starts there has to get out of it first. The guest may take a host atom's site while that atom stays beside it (within 3.3 Å for the lowest form, unless the path has a lower one, and about 4.6 Å on the way, or 0.3 Å more in the larger cell). It leaves out the energy to form the defect, and any trapping at others. That path is r²SCAN's, for travel along [0 1 0]. A rough first look in r²SCAN tried the charges +3, +1, −1 and −3. This one was taken as the lowest of those over part of the gap. It needn't be the stable one at a given Fermi level.", "in_every_method": "The structures are r²SCAN's, in fixed supercells on the host's r²SCAN lattice, and the other methods' values are at those. A method shares the doubts of those that it builds on. There is no zero-point, thermal or spin–orbit term, and the two functionals have no added dispersion term. The values are for supercells with no spin polarisation, and a state with opposite moments on two parts of the defect can be lower. A charged cell has a uniform background, and no correction, which would nearly cancel in a barrier.", "check_against_measurements": "The only measured barriers of interstitials in oxides were of H, Li and He in TiO₂, SnO₂ and In₂O₃. The methods agreed far better with each other than with those. The search can miss a lower form or path, which no later method would mend, and a measured barrier can include trapping or be along a harder direction.", "methods": [{"method": "r²SCAN", "program": "dft", "how": "Plane-wave PAW DFT, on the host's r²SCAN lattice, with the supercell fixed and all atoms free. Forms were relaxed from many starts and joined by climbing-image elastic bands, in r²SCAN at 420 eV, in 84 sites with one mean-value k-point. The search then went on from its low forms and hops in 252 sites with one mean-value k-point. In all it took 182 relaxations and 170 bands in r²SCAN. r²SCAN's barrier is from single points on the deciding structures, at 520 eV with 2×2×2 k-points. Those runs were made earlier, and aren't among the times below.", "known_error": "It missed 5 measured barriers in oxides by 0.42 eV on average (at worst 1.16 too low).", "barrier_eV": 0.98}, {"method": "HSE06", "program": "dft", "how": "r²SCAN's value, plus the change from r²SCAN to HSE06 in self-consistent single points, in 84 sites at 520 eV with one mean-value k-point.", "known_error": "It missed 5 measured barriers in oxides by 0.44 eV on average (at worst 1.17 too low).", "barrier_eV": 1.07}, {"method": "RPA+ on r²SCAN's orbitals", "program": "dft", "how": "r²SCAN's value, plus the change from r²SCAN to exact exchange with random-phase correlation and a local short-range correction, evaluated once on r²SCAN's orbitals. That is for the whole cell of 84 sites at 500 eV, without the cores' correlation, at the one k-point (½, ½, 0).", "known_error": "It missed 5 measured barriers in oxides by 0.47 eV on average (at worst 1.16 too low). Another k-point moved its change by up to 0.24 eV in a test with a small gap, and by 0.03 or less in four others.", "barrier_eV": 0.9, "each_run_with_its_scf": ["20.1 minutes on 32 vCPUs, with 21 GiB", "17.0 minutes on 32 vCPUs, with 21 GiB"]}, {"method": "RPA+ on HSE06's orbitals", "program": "dft", "how": "HSE06's value, plus the change from HSE06 to exact exchange with random-phase correlation and a local short-range correction, evaluated once on HSE06's orbitals. That is for the whole cell of 84 sites at 500 eV, without the cores' correlation, at the one k-point (½, ½, 0).", "known_error": "It missed 5 measured barriers in oxides by 0.47 eV on average (at worst 1.16 too low). Other k-points moved its change by up to 0.05 eV in five hops in Si and Ge.", "barrier_eV": 0.97, "each_run_with_its_scf": ["25.5 minutes on 32 vCPUs, with 36 GiB", "27.4 minutes on 32 vCPUs, with 36 GiB"]}, {"method": "CCSD(T) embedded in RPA+", "program": "dft", "how": "The value in RPA+ on HSE06's orbitals, plus the change when coupled cluster with singles, doubles and perturbative triples replaces it for 56 electrons on and around 1 N, 3 O, 1 Zn, 1 In and 1 Ga, in the same cell and at the same k-point. It keeps about 8 to 11 virtual natural orbitals for each occupied one, with an MP2 correction for more. The rest of the crystal stays in RPA+.", "known_error": "It missed 5 measured barriers in oxides by 0.46 eV on average (at worst 1.13 too low). A larger region or more virtual orbitals moved it by up to 0.03 eV in five simple closed-shell hops.", "barrier_eV": 0.99, "each_run_with_its_scf_and_rpa": ["66.7 minutes on 32 vCPUs, with 36 GiB", "58.3 minutes on 32 vCPUs, with 36 GiB"]}], "warnings_in_those_runs": {"correlation_precision": "With these settings, the correlated method runs partly below double precision."}, "structures": {"about": "r²SCAN's places in the smaller cell, in Å, of the atoms near the change, at the minimum and then at the saddle, where like atoms are paired by nearness. The saddle needn't lie beside the minimum, so the arrows needn't show a single hop, and an atom's periodic image may be nearer to the guest than the place that is shown. A star marks CCSD(T)'s region.", "unit_cell_ang": [[5.758, 0.0, 0.0], [0.0, 3.296, 0.0], [-2.003, 0.0, 8.598]], "supercell_ang": [[3.755, 0.0, 8.598], [-5.758, 9.887, 0.0], [-5.758, -9.887, 0.0]], "atoms": ["N* 0.00 0.00 0.00 → 0.43 -1.08 0.39", "O* -1.24 0.00 -0.08 → -0.79 -0.09 -0.32", "O* 0.40 0.00 1.22 → 0.78 -0.16 1.44", "O* 1.89 -1.62 -0.57 → 1.46 -1.27 -0.36", "Zn* 1.94 -1.83 1.36 → 1.99 -1.84 1.92", "In* 1.09 0.00 -2.05 → 0.89 0.17 -2.09", "Ga* -1.42 0.00 2.08 → -1.18 0.03 1.75", "O 1.89 1.62 -0.57 → 1.80 1.62 -0.66", "O 0.79 -3.27 1.85 → 0.84 -3.33 1.89", "O -1.07 -3.27 -0.35 → -1.03 -3.35 -0.36", "O -2.05 -1.68 1.83 → -1.99 -1.64 1.80", "Ga -1.08 -3.32 1.58 → -1.02 -3.29 1.59", "O -0.19 -1.65 -2.50 → -0.11 -1.68 -2.48", "Zn 1.94 1.83 1.36 → 1.83 1.71 1.30", "O -0.19 1.65 -2.50 → -0.26 1.82 -2.60", "In 0.88 -3.29 -1.51 → 0.82 -3.37 -1.57", "In -2.06 -1.79 -1.56 → -1.98 -1.69 -1.39", "In -2.06 1.79 -1.56 → -2.02 1.76 -1.43", "O -2.05 1.68 1.83 → -1.98 1.66 1.70"]}, "run_times": ["r²SCAN single point, in the DFT code, 2 runs (85 atoms): 8 s each on 16 vCPUs (AMD EPYC).", "HSE06 single point, in the DFT code, 2 runs (85 atoms): 34 to 40 s each on 16 vCPUs (AMD EPYC).", "RPA+ single point on r²SCAN's orbitals, in the DFT code, 2 runs (85 atoms): 1,021 to 1,209 s each on 32 vCPUs (AMD EPYC).", "RPA+ single point on HSE06's orbitals, in the DFT code, 2 runs (85 atoms): 1,530 to 1,646 s each on 32 vCPUs (AMD EPYC).", "CCSD(T) within RPA+ single point on HSE06's orbitals, in the DFT code, 2 runs (85 atoms): 3,498 to 4,001 s each on 32 vCPUs (AMD EPYC)."]}